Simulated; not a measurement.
{"formula": "K3Ho3US8", "space_group": "R-3m", "property": "band gap", "method": {"name": "HSE06, without phonons or spin–orbit coupling", "program": "Our DFT code (and our DFT code for the ground state's spin–orbit coupling)", "known_error": "We have no test on such magnets, and in our tests on four magnetic dioxides of actinides HSE06 missed the measured gap by 0.3 eV on average."}, "notes": ["Whether the gap is direct is judged in the zone of the magnetic cell, which is twice as large as the crystal's primitive cell and folds its bands.", "Real 4f levels can lie within the gap, and absorb light below it.", "Spin–orbit coupling, which is left out, splits a partly filled f shell, and may change this gap markedly.", "The remaining notes are on the crystal's structure and ground state.", "Ho is calculated as trivalent, with its 4f electrons held in the core, so their moment and levels are left out. Its PAW file is pslibrary's, regenerated with an added f projector that was set by agreement with VASP.", "A partly filled 5f shell has several states in r²SCAN, and a calculation can end in one that is up to 0.1 eV per atom above the lowest, with another gap and another ranking of the magnetic orders.", "The ground state's moments on uranium are the spins alone, without the orbital moments that spin–orbit coupling brings. The real moments on uranium, and their order, may be quite different, or they may vanish.", "r²SCAN puts the filled 5f levels of uranium too high and the empty ones too low, so the real gap may be much wider than r²SCAN's.", "r²SCAN+rVV10 can choose the wrong magnetic order, or give one to a crystal that really has none."], "caution": "The crystal's structure or ground state is in some doubt; see the notes after the results.", "values": {"band_gap_eV": 2.78, "gap_type": "direct", "least_direct_gap_eV": 2.78, "band_gap_with_spin_orbit_eV": null}, "structure": {"cell": {"a": 7.978, "c": 22.009}, "sites": [["K", "9d", 0.5, 0, 0.5], ["Ho", "9e", 0.5, 0, 0], ["U", "3a", 0, 0, 0], ["S", "6c", 0, 0, 0.2662], ["S", "18h", 0.1661, 0.8339, 0.0664]], "relaxed_in": "r²SCAN+rVV10", "starting_structure": "a calculated one from the Alexandria database"}, "ground_state": {"method": "r²SCAN+rVV10", "program": "Our DFT code, and our DFT code for spin–orbit coupling", "energy_above_hull_meV_per_atom": 16, "band_gap_eV": 0.92, "band_gap_with_spin_orbit_eV": 0.82, "magnetic_order_without_4f_moments": "antiferromagnetic"}, "notes_on_the_results": {"notes": ["HSE06 with spin–orbit coupling isn't set up here for magnets. The change that the coupling makes in r²SCAN+rVV10 would leave a gap of 2.68 eV, but what it does to this partly filled shell there needn't hold in HSE06.", "The remaining notes are on the crystal's structure and ground state.", "A distortion to a lower symmetry strains the crystal by up to 0.2%, which is averaged out in the structure that is given.", "The earlier builds can't add it with PAW files that hold 4f electrons in the core. The runs started from the ground state's moments, but not from its filling of the f orbitals, and may have ended in another. The two runs' gaps are 0.89 eV with the coupling and 0.99 eV without it, and the gap that is given adds that change to the ground state's own. The run with the coupling was started afresh, and also from the state without it. The starts ended within 0.1 meV per atom of each other, and the first is given. The spins' common axis was held where it started, and another may be lower in energy."]}, "run_times": {"this_property": ["Our DFT code, HSE06 single point with band energies, with its SCF unconverged, 2 runs (30 atoms, 12 k-points, bands at 6 k-points, spin-polarised): 2.6 to 3.8 min each on 32 vCPUs (Intel Xeon).", "Our DFT code, PBEsol+U single point, 2 runs (30 atoms, 4 k-points, spin-polarised): 23 s to 5.6 min each on 4 vCPUs (Intel Xeon).", "Our DFT code, PBEsol+U search for the lowest filling of the orbitals (30 atoms, 4 k-points, spin-polarised, light settings): 8.0 min on 4 vCPUs (Intel Xeon).", "Our DFT code, HSE06 single point with band energies (30 atoms, 12 k-points, bands at 6 k-points, spin-polarised): 50 min on 32 vCPUs (Intel Xeon).", "Together these used 31 vCPU-hours."]}}